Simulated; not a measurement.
{"step": "SiHF* → SiF* + H*", "face": "δ-Ni₂Si(100)", "about": "Part of a network of reactions for the thermal atomic layer deposition of Ni2Si on itself. The slab was cut from the crystal at rev-vdW-DF2's lattice (a = 5.016, b = 3.715, c = 7.040 Å), and is 6.9 Å thick, with its lowest 44% of atoms held and Ni outermost. In rev-vdW-DF2 it had the lowest surface energy, by only 1 to 3%, of 57 endings of 9 low-index faces that aren't polar, each in its smallest cell, at chemical potentials midway between those of the film's equilibria with its two neighbouring solids. In rev-vdW-DF2's tests of this slab with Cl, CO and an adatom, a finer k-mesh than the energies' moved an energy of adsorption by up to 0.007 eV (0.5%), a wider cell (where the site was the same) by 0.009 eV (0.7%), and more held layers by 0.07 eV (5.0%), where the percentages are of those energies' mean size. The film is taken to be this form of the crystal, though it may grow in another, or be amorphous.", "method": "Plane-wave PAW DFT in our DFT code. rev-vdW-DF2 made the structures and vibrations, from starts that learned potentials proposed, and r²SCAN+rVV10, optB88-vdW and RPBE are single points on those structures. optB88-vdW is close kin to rev-vdW-DF2, so their agreement shows little, and RPBE has no dispersion, so it binds large fragments too weakly. A star marks what is adsorbed. Each fragment is alone in its cell on a clean face, where a film that grows is crowded and rough. Energies are electronic, with no zero-point energy unless they say so. The slab is Ni48Si24, with its lowest 32 atoms held, in a cell of 1.05 nm² by 22.5 Å, with a dipole correction. Its k-mesh is 2×2 shifted for structures and 3×3 for energies, which are extrapolated from a Gaussian smearing of 0.2 eV. Each energy had a search for lower electronic states. rev-vdW-DF2's also tested for a magnet, and the other methods have spin only where it found one. Wavenumbers are with the slab held still, so by the reduced mass the stretch of a bond to one of its atoms is too low, by up to about half where that atom is much the lighter. Reactants and products are each at their lowest found, and apart, from runs that aren't among those timed here. Atoms count as bonded within 1.22 times the sum of their covalent radii plus 0.1 Å, and hollows of different stacking aren't told apart.", "search": "The learned potential PET-MAD began 18 scans and 40 guesses with the bonds half made, and refined the lowest, which it also tried at 24 other places. Another learned potential climbed from 32 copies of the lowest tops. DFT tried 3 of the lowest paths, and a lower one may exist. Moves between sites and conformers are taken to be faster than the step. One calculator jumped between all these structures, which is the likely cause of any warning on its trajectory's energy.", "known_errors": ["Against 15 barriers of small molecules on Ru, Rh, Ir and NiAl, derived from measurements (three are those of functionals that match molecular beams, one of them RPBE), the mean absolute error was 0.41 eV (46% of the mean size) in rev-vdW-DF2, 0.50 (55%) in r²SCAN+rVV10, 0.35 (39%) in optB88-vdW and 0.16 (18%) in RPBE. On average rev-vdW-DF2 put the 7 from the gas 0.56 eV (77%) too low, the 5 splittings on the surface 0.29 eV (31%) too low and the 3 recombinations 0.28 eV (22%) too high. In rev-vdW-DF2, 29 differences between them of over 0.2 eV (0.87 on average) were 58% off, and 86% had the right sign. So rev-vdW-DF2 missed our pass mark (0.2 eV and 25%, with differences under 50% off and 85% right in sign). RPBE met it. Trends between faces are barely tested. No measured case had a halogen, a precursor or a large ligand, or was on Mo or a silicide.", "A random 162 steps were searched again on PET-MAD alone, about three times as hard and from another seed. In rev-vdW-DF2 its top was over 0.1 eV lower (about 14% of a typical barrier) in 24, and that much higher in 11. Only 10 of the lower ones were converged saddles that lead to the products, and those were at most 0.5 eV lower.", "As a test of the program alone, VASP made r²SCAN+rVV10 single points on the same structures for 1099 steps of smaller fragments without spin. Its barriers differed from our DFT code's by a mean 0.004 eV (0.6% of their mean size), and by at most 0.03."], "outcome": "The top is a saddle that was converged on DFT's forces, with a negative curvature along its mode. DFT relaxations from its two sides gave the structures before and after it. Those could stop at 0.05 eV/Å, so either may be a shelf and no true minimum.", "top_above_the_reactants_eV": {"rev-vdW-DF2": 0.24, "r²SCAN+rVV10": 0.31, "optB88-vdW": 0.27, "RPBE": 0.23, "range": "0.08 eV, 30% of their mean size (0.07 eV without RPBE)"}, "reaction_energy_eV": {"rev-vdW-DF2": 0.16, "r²SCAN+rVV10": 0.37, "optB88-vdW": 0.14, "RPBE": -0.06, "range": "0.43 eV, 236% of their mean size (0.23 eV without RPBE)", "signs": "differ, but only by RPBE's"}, "rates": {"about": "By transition-state theory, at kT/h over the highest in free energy of the top and the two sides, with no tunnelling, diffusion or count of equivalent paths. Where two fragments meet, a constant is per site, and is to be multiplied by both coverages. The adsorbate's atoms vibrate harmonically on a rigid slab, with imaginary modes and those under 50 cm⁻¹ raised to that, which understates the entropy of what is loosely bound.", "°C": [200, 300, 400], "forward": {"rev-vdW-DF2_zero_point_change_to_the_top_eV": -0.06, "rev-vdW-DF2_prefactor_over_the_top_at_300_°C_per_s": "1.7e+13", "log10_rate_constant_per_s": {"rev-vdW-DF2": [11.3, 11.7, 12.0], "r²SCAN+rVV10": [9.6, 10.4, 10.9], "optB88-vdW": [11.0, 11.4, 11.7], "RPBE": [11.4, 11.8, 12.1], "range": [1.8, 1.4, 1.2], "range_without_RPBE": [1.7, 1.3, 1.1]}}, "backward": {"rev-vdW-DF2_zero_point_change_to_the_top_eV": -0.03, "rev-vdW-DF2_prefactor_over_the_top_at_300_°C_per_s": "9.7e+12", "log10_rate_constant_per_s": {"rev-vdW-DF2": [12.3, 12.5, 12.6], "r²SCAN+rVV10": [13.0, 13.1, 13.1], "optB88-vdW": [11.8, 12.1, 12.2], "RPBE": [10.2, 10.7, 11.1], "range": [2.8, 2.4, 2.0], "range_without_RPBE": [1.2, 1.0, 0.9]}}}, "in_rev-vdW-DF2": {"apart": {"SiHF*": "Si to 3 Ni and 1 Si; H to 1 Ni", "SiF*": "Si to 4 Ni and 1 Si", "H*": "H to 2 Ni"}, "along_the_path": {"before": {"eV_against_the_top_on_the_structures_mesh": -0.24, "parting_Si2–H3_Å": 1.69, "bonded": "Si to 3 Ni and 1 Si; H to 1 Ni"}, "top": {"eV_against_the_top_on_the_structures_mesh": 0.0, "parting_Si2–H3_Å": 2.19, "bonded": "Si to 3 Ni and 1 Si; H to 1 Ni"}, "after": {"eV_against_the_top_on_the_structures_mesh": -0.08, "parting_Si2–H3_Å": 2.78, "bonded": "Si to 3 Ni and 1 Si; H to 2 Ni"}}, "at_the_top": {"bonds_to_the_slab_Å": {"Si2–Ni(s)": [2.18, 2.19, 2.61], "Si2–Si(s)": [2.81], "H3–Ni(s)": [1.55]}, "own_bonds_Å": {"F1–Si2": 1.61}, "bader_charge_e": 0.28, "bader_charges_e": {"F1": -0.85, "Si2": 1.33, "H3": -0.19}, "work_function_eV": {"clean": 4.95, "with_it": 5.25}, "d_band_centre_of_the_bonded_atoms_when_clean_eV": -1.52, "largest_move_of_a_slab_atom_Å": 0.4, "wavenumbers_cm-1": "527i 41 128 170 219 322 419 832 1638", "structure_Å": "F1 0.00 0.00 2.57; Si2 0.49 0.63 1.17; H3 2.67 0.72 1.11; Ni(s) 0.13 0.21 -1.37; Si(s) 1.68 1.93 -1.02; Ni(s) -0.51 2.17 -0.01; Ni(s) 2.14 -0.29 0.06"}}, "notes": ["In r²SCAN+rVV10 the top lies below the reactants or the products, so the barrier is only the rise to the higher of those."], "run_times": ["a search for a fragment's poses with the learned potential PET-MAD (75 atoms): 269 s on 16 vCPUs (Intel Xeon).", "a search for a step's saddles with the learned potential PET-MAD (75 atoms): 490 s on 16 vCPUs (AMD EPYC).", "rev-vdW-DF2 search for a saddle and its ends in our DFT code, with the learned potential PET-MAD choosing the steps, 2 runs (75 atoms): 349 to 874 s each on 16 vCPUs (AMD EPYC, Intel Xeon).", "rev-vdW-DF2 relaxation of a slab in our DFT code (72 atoms): 23 s on 16 vCPUs (AMD EPYC).", "rev-vdW-DF2 single point on a slab in our DFT code, with a search for lower electronic states, 3 runs (72 to 75 atoms): 21 to 374 s each on 16 vCPUs (AMD EPYC).", "r²SCAN+rVV10 single point on a slab in our DFT code, with a search for lower electronic states, 2 runs (72 to 75 atoms): 89 to 177 s each on 16 vCPUs (AMD EPYC, Intel Xeon).", "optB88-vdW single point on a slab in our DFT code, with a search for lower electronic states, 2 runs (72 to 75 atoms): 32 to 41 s each on 16 vCPUs (AMD EPYC).", "RPBE single point on a slab in our DFT code, with a search for lower electronic states, 2 runs (72 to 75 atoms): 26 to 118 s each on 16 vCPUs (AMD EPYC).", "searches for saddles and their ends with a learned potential, and not DFT (75 atoms): 31 s on one shared H100.", "rev-vdW-DF2 force constants of an adsorbate by finite differences in our DFT code (75 atoms): 258 s on 16 vCPUs (AMD EPYC)."]}